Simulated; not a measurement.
{"material": "amorphous Hf₀.₈Si₀.₂O₁.₄₅N₀.₃₆ on 4H-SiC", "family": "amorphous insulators on GaN and silicon carbide", "design": {"channel": "4H-SiC", "host": "Hf", "guest": "Si", "share": 0.2, "nitrogen": 0.2}, "what": "one periodic stack of amorphous Hf₀.₈Si₀.₂O₁.₄₅N₀.₃₆ and 4H-SiC(0001), with two interfaces", "formula": "Hf28C120H24N14O61Si127", "method": "Quenched from the melt with the learned potential PET-MAD, and partly relaxed in r²SCAN with the channel's inner planes held. The barriers use this stack's line-up, HSE06 edges for the channel, and dielectric-dependent PBE0 edges for the vibrating glass. The channel is two mirrored halves, whose backs are capped with hydrogen and face each other across a gap.", "check_against_measurements": {"summary": "Barriers for holes were compared with 18 photoemission values from three groups, mostly of simple oxides on GaN. A change of insulator within one group's values was 0.63 eV off, against 1.03 eV for predicting no change, but among the metal oxides alone it was hardly better than predicting no change. Barriers for electrons failed the same check (1.6 eV off, no better than no change), and oxynitrides, the interface's own dipole and the other properties are unchecked.", "properties": {"barrier for holes": {"bar": "missed, with an error in a change of 0.63 eV, where 0.5 was allowed and predicting no change gives 1.03", "least_change_taken_as_resolved": "0.65 eV"}}, "failed": {"barrier for electrons": "an error in a change of 1.63 eV, against a bar of 0.50 and 1.60 for predicting no change"}}, "known_limit": "Against 12 measured cases on GaN and SiC, ten of this method's conduction edges were within about 0.8 eV, as often high as low. MgO's was about 3 eV too low, and that of an oxide of Al and Ti 1.5 eV too high. So a change in the barrier for electrons between insulators was no better than predicting none.", "caveats": ["By our own rule, a cell is partly crystallised if its cations' strongest Bragg peak is over half a perfect crystal's. Glassy ones have 0.15 to 0.4 of it, and some lie between.", "The hybrid's gaps of these glasses can miss those of real films by about 2 eV either way. Silica's is 9.9 eV against a measured 8.9 (Afanas'ev and Stesmans, 2000), and MgO's barriers on GaN are 2.3 eV for holes and 0.1 for electrons, against a measured 1.2 and 2.8 (Supardan and colleagues, 2019)."], "against_photoemission": "This very pair wasn't compared. In the check's HfO₂ on 4H-SiC, the insulator's conduction edge over the channel's valence edge is 0.23 eV above one group's measured value, and the barrier for holes is 0.57 eV above one group's measured value. Nitrogen moves the valence edge, and this design may miss by another amount.", "quench_ps": 13.8, "partly_crystallised": false, "strongest_bragg_peak_of_the_cations": 0.227, "barriers_ev": {"electrons": 0.763, "holes": 1.388}, "r2scan_gap_at_one_k_point_ev": 2.579, "largest_force_left_ev_angstrom": 0.076, "structure_from_learned_potential": {"lattice_angstrom": [[9.228, 5.328, 0.0], [-9.228, 5.328, 0.0], [0.0, 0.0, 43.461]], "sites_fractional": [["Si", 0.0031, 0.5104, 0.6285], ["Si", 0.1679, 0.8421, 0.6286], ["Si", 0.005, 0.0085, 0.6328], ["Si", 0.1668, 0.3388, 0.6313], ["Si", 0.3324, 0.674, 0.628], ["Si", 0.3379, 0.1731, 0.6309], ["Si", 0.4979, 0.5027, 0.6308], ["Si", 0.6689, 0.8369, 0.6311], ["Si", 0.5, 0.0024, 0.63], ["Si", 0.6674, 0.3389, 0.6299], ["Si", 0.835, 0.6714, 0.6323], ["Si", 0.8291, 0.1682, 0.6303], ["C", 0.1679, 0.6738, 0.6142], ["C", 0.3366, 0.007, 0.6154], ["C", 0.1699, 0.1728, 0.617], ["C", 0.333, 0.5045, 0.6164], ["C", 0.503, 0.837, 0.6157], ["C", 0.5012, 0.339, 0.6162], ["C", 0.6668, 0.6686, 0.6175], ["C", 0.8354, 0.0037, 0.6168], ["C", 0.6657, 0.1709, 0.616], ["C", 0.8338, 0.5058, 0.616], ["C", 0.9978, 0.8385, 0.6165], ["C", 0.9989, 0.3374, 0.617], ["Si", 0.1667, 0.6678, 0.5716], ["Si", 0.3341, 0.0016, 0.5724], ["Si", 0.1669, 0.1672, 0.5731], ["Si", 0.3332, 0.5002, 0.5726], ["Si", 0.5009, 0.8341, 0.5724], ["Si", 0.4999, 0.3342, 0.5726], ["Si", 0.6669, 0.667, 0.5731], ["Si", 0.8339, 0.0003, 0.5731], ["Si", 0.6664, 0.1673, 0.5725], ["Si", 0.8333, 0.5014, 0.5725], ["Si", 0.9989, 0.8342, 0.573], ["Si", 0.9997, 0.3336, 0.5728], ["C", 0.1667, 0.5, 0.5583], ["C", 0.3333, 0.8333, 0.5583], ["C", 0.1667, 1.0, 0.5583], ["C", 0.3333, 0.3333, 0.5583], ["C", 0.5, 0.6667, 0.5583], ["C", 0.5, 0.1667, 0.5583], ["C", 0.6667, 0.5, 0.5583], ["C", 0.8333, 0.8333, 0.5583], ["C", 0.6667, 1.0, 0.5583], ["C", 0.8333, 0.3333, 0.5583], ["C", 0.0, 0.6667, 0.5583], ["C", 0.0, 0.1667, 0.5583], ["Si", 0.1667, 0.5, 0.5147], ["Si", 0.3333, 0.8333, 0.5147], ["Si", 0.1667, 1.0, 0.5147], ["Si", 0.3333, 0.3333, 0.5147], ["Si", 0.5, 0.6667, 0.5147], ["Si", 0.5, 0.1667, 0.5147], ["Si", 0.6667, 0.5, 0.5147], ["Si", 0.8333, 0.8333, 0.5147], ["Si", 0.6667, 1.0, 0.5147], ["Si", 0.8333, 0.3333, 0.5147], ["Si", 0.0, 0.6667, 0.5147], ["Si", 0.0, 0.1667, 0.5147], ["C", 0.1667, 0.6667, 0.5002], ["C", 0.3333, 0.0, 0.5002], ["C", 0.1667, 0.1667, 0.5002], ["C", 0.3333, 0.5, 0.5002], ["C", 0.5, 0.8333, 0.5002], ["C", 0.5, 0.3333, 0.5002], ["C", 0.6667, 0.6667, 0.5002], ["C", 0.8333, 0.0, 0.5002], ["C", 0.6667, 0.1667, 0.5002], ["C", 0.8333, 0.5, 0.5002], ["C", 0.0, 0.8333, 0.5002], ["C", 0.0, 0.3333, 0.5002], ["Si", 0.1667, 0.6667, 0.4567], ["Si", 0.3333, 0.0, 0.4567], ["Si", 0.1667, 0.1667, 0.4567], ["Si", 0.3333, 0.5, 0.4567], ["Si", 0.5, 0.8333, 0.4567], ["Si", 0.5, 0.3333, 0.4567], ["Si", 0.6667, 0.6667, 0.4567], ["Si", 0.8333, 0.0, 0.4567], ["Si", 0.6667, 0.1667, 0.4567], ["Si", 0.8333, 0.5, 0.4567], ["Si", 0.0, 0.8333, 0.4567], ["Si", 0.0, 0.3333, 0.4567], ["C", 1.0, 0.5, 0.4424], ["C", 0.1667, 0.8333, 0.4424], ["C", 0.0, 0.0, 0.4424], ["C", 0.1667, 0.3333, 0.4424], ["C", 0.3333, 0.6667, 0.4424], ["C", 0.3333, 0.1667, 0.4424], ["C", 0.5, 0.5, 0.4424], ["C", 0.6667, 0.8333, 0.4424], ["C", 0.5, 1.0, 0.4424], ["C", 0.6667, 0.3333, 0.4424], ["C", 0.8333, 0.6667, 0.4424], ["C", 0.8333, 0.1667, 0.4424], ["Si", 1.0, 0.5, 0.3988], ["Si", 0.1667, 0.8333, 0.3988], ["Si", 0.0, 0.0, 0.3988], ["Si", 0.1667, 0.3333, 0.3988], ["Si", 0.3333, 0.6667, 0.3988], ["Si", 0.3333, 0.1667, 0.3988], ["Si", 0.5, 0.5, 0.3988], ["Si", 0.6667, 0.8333, 0.3988], ["Si", 0.5, 1.0, 0.3988], ["Si", 0.6667, 0.3333, 0.3988], ["Si", 0.8333, 0.6667, 0.3988], ["Si", 0.8333, 0.1667, 0.3988], ["C", 0.1667, 0.6667, 0.3843], ["C", 0.3333, 0.0, 0.3843], ["C", 0.1667, 0.1667, 0.3843], ["C", 0.3333, 0.5, 0.3843], ["C", 0.5, 0.8333, 0.3843], ["C", 0.5, 0.3333, 0.3843], ["C", 0.6667, 0.6667, 0.3843], ["C", 0.8333, 0.0, 0.3843], ["C", 0.6667, 0.1667, 0.3843], ["C", 0.8333, 0.5, 0.3843], ["C", 0.0, 0.8333, 0.3843], ["C", 0.0, 0.3333, 0.3843], ["H", 0.1667, 0.6667, 0.3597], ["H", 0.3333, 0.0, 0.3597], ["H", 0.1667, 0.1667, 0.3597], ["H", 0.3333, 0.5, 0.3597], ["H", 0.5, 0.8333, 0.3597], ["H", 0.5, 0.3333, 0.3597], ["H", 0.6667, 0.6667, 0.3597], ["H", 0.8333, 0.0, 0.3597], ["H", 0.6667, 0.1667, 0.3597], ["H", 0.8333, 0.5, 0.3597], ["H", 0.0, 0.8333, 0.3597], ["H", 0.0, 0.3333, 0.3597], ["Si", 0.997, 0.4968, 0.9982], ["Si", 0.1664, 0.833, 0.9972], ["Si", 0.001, 0.0006, 0.9998], ["Si", 0.1687, 0.3369, 0.9976], ["Si", 0.3349, 0.6646, 0.0005], ["Si", 0.3371, 0.1659, 0.0002], ["Si", 0.5001, 0.4968, 0.9981], ["Si", 0.6661, 0.8329, 0.001], ["Si", 0.4963, 0.9955, 0.9997], ["Si", 0.6665, 0.3311, 0.0014], ["Si", 0.8316, 0.67, 0.9991], ["Si", 0.8302, 0.1622, 0.0005], ["C", 0.165, 0.6652, 0.0124], ["C", 0.3307, 0.9972, 0.014], ["C", 0.1683, 0.1689, 0.0127], ["C", 0.3336, 0.4975, 0.0142], ["C", 0.4992, 0.8321, 0.0147], ["C", 0.5001, 0.3324, 0.0147], ["C", 0.6644, 0.6643, 0.0142], ["C", 0.835, 0.9993, 0.0149], ["C", 0.6645, 0.1626, 0.0145], ["C", 0.8345, 0.5019, 0.0136], ["C", 0.0018, 0.8344, 0.0135], ["C", 0.0001, 0.3327, 0.013], ["Si", 0.1659, 0.6665, 0.0571], ["Si", 0.3324, 0.9992, 0.0577], ["Si", 0.167, 0.1675, 0.0573], ["Si", 0.3333, 0.4991, 0.0576], ["Si", 0.4997, 0.833, 0.058], ["Si", 0.4998, 0.3335, 0.058], ["Si", 0.6659, 0.6657, 0.0576], ["Si", 0.8339, 0.9998, 0.0581], ["Si", 0.666, 0.1655, 0.058], ["Si", 0.834, 0.5008, 0.0575], ["Si", 0.0006, 0.8337, 0.0574], ["Si", 0.0007, 0.3338, 0.0574], ["C", 0.1667, 0.5, 0.0723], ["C", 0.3333, 0.8333, 0.0723], ["C", 0.1667, 1.0, 0.0723], ["C", 0.3333, 0.3333, 0.0723], ["C", 0.5, 0.6667, 0.0723], ["C", 0.5, 0.1667, 0.0723], ["C", 0.6667, 0.5, 0.0723], ["C", 0.8333, 0.8333, 0.0723], ["C", 0.6667, 1.0, 0.0723], ["C", 0.8333, 0.3333, 0.0723], ["C", 0.0, 0.6667, 0.0723], ["C", 0.0, 0.1667, 0.0723], ["Si", 0.1667, 0.5, 0.1159], ["Si", 0.3333, 0.8333, 0.1159], ["Si", 0.1667, 1.0, 0.1159], ["Si", 0.3333, 0.3333, 0.1159], ["Si", 0.5, 0.6667, 0.1159], ["Si", 0.5, 0.1667, 0.1159], ["Si", 0.6667, 0.5, 0.1159], ["Si", 0.8333, 0.8333, 0.1159], ["Si", 0.6667, 1.0, 0.1159], ["Si", 0.8333, 0.3333, 0.1159], ["Si", 0.0, 0.6667, 0.1159], ["Si", 0.0, 0.1667, 0.1159], ["C", 0.1667, 0.6667, 0.1304], ["C", 0.3333, 0.0, 0.1304], ["C", 0.1667, 0.1667, 0.1304], ["C", 0.3333, 0.5, 0.1304], ["C", 0.5, 0.8333, 0.1304], ["C", 0.5, 0.3333, 0.1304], ["C", 0.6667, 0.6667, 0.1304], ["C", 0.8333, 0.0, 0.1304], ["C", 0.6667, 0.1667, 0.1304], ["C", 0.8333, 0.5, 0.1304], ["C", 0.0, 0.8333, 0.1304], ["C", 0.0, 0.3333, 0.1304], ["Si", 0.1667, 0.6667, 0.1738], ["Si", 0.3333, 0.0, 0.1738], ["Si", 0.1667, 0.1667, 0.1738], ["Si", 0.3333, 0.5, 0.1738], ["Si", 0.5, 0.8333, 0.1738], ["Si", 0.5, 0.3333, 0.1738], ["Si", 0.6667, 0.6667, 0.1738], ["Si", 0.8333, 0.0, 0.1738], ["Si", 0.6667, 0.1667, 0.1738], ["Si", 0.8333, 0.5, 0.1738], ["Si", 0.0, 0.8333, 0.1738], ["Si", 0.0, 0.3333, 0.1738], ["C", 1.0, 0.5, 0.1882], ["C", 0.1667, 0.8333, 0.1882], ["C", 0.0, 0.0, 0.1882], ["C", 0.1667, 0.3333, 0.1882], ["C", 0.3333, 0.6667, 0.1882], ["C", 0.3333, 0.1667, 0.1882], ["C", 0.5, 0.5, 0.1882], ["C", 0.6667, 0.8333, 0.1882], ["C", 0.5, 1.0, 0.1882], ["C", 0.6667, 0.3333, 0.1882], ["C", 0.8333, 0.6667, 0.1882], ["C", 0.8333, 0.1667, 0.1882], ["Si", 1.0, 0.5, 0.2317], ["Si", 0.1667, 0.8333, 0.2317], ["Si", 0.0, 0.0, 0.2317], ["Si", 0.1667, 0.3333, 0.2317], ["Si", 0.3333, 0.6667, 0.2317], ["Si", 0.3333, 0.1667, 0.2317], ["Si", 0.5, 0.5, 0.2317], ["Si", 0.6667, 0.8333, 0.2317], ["Si", 0.5, 1.0, 0.2317], ["Si", 0.6667, 0.3333, 0.2317], ["Si", 0.8333, 0.6667, 0.2317], ["Si", 0.8333, 0.1667, 0.2317], ["C", 0.1667, 0.6667, 0.2462], ["C", 0.3333, 0.0, 0.2462], ["C", 0.1667, 0.1667, 0.2462], ["C", 0.3333, 0.5, 0.2462], ["C", 0.5, 0.8333, 0.2462], ["C", 0.5, 0.3333, 0.2462], ["C", 0.6667, 0.6667, 0.2462], ["C", 0.8333, 0.0, 0.2462], ["C", 0.6667, 0.1667, 0.2462], ["C", 0.8333, 0.5, 0.2462], ["C", 0.0, 0.8333, 0.2462], ["C", 0.0, 0.3333, 0.2462], ["H", 0.1667, 0.6667, 0.2709], ["H", 0.3333, 0.0, 0.2709], ["H", 0.1667, 0.1667, 0.2709], ["H", 0.3333, 0.5, 0.2709], ["H", 0.5, 0.8333, 0.2709], ["H", 0.5, 0.3333, 0.2709], ["H", 0.6667, 0.6667, 0.2709], ["H", 0.8333, 0.0, 0.2709], ["H", 0.6667, 0.1667, 0.2709], ["H", 0.8333, 0.5, 0.2709], ["H", 0.0, 0.8333, 0.2709], ["H", 0.0, 0.3333, 0.2709], ["O", 0.6663, 0.8984, 0.7818], ["N", 0.5098, 0.1498, 0.9107], ["Hf", 0.8384, 0.4671, 0.6975], ["Hf", 0.4717, 0.3543, 0.7058], ["O", 0.4416, 0.9249, 0.8355], ["Hf", 0.9533, 0.1732, 0.8645], ["O", 0.6781, 0.8451, 0.9639], ["Si", 0.0725, 0.9058, 0.8762], ["O", 0.0234, 0.9026, 0.7277], ["O", 0.4434, 0.3989, 0.8318], ["O", 0.4373, 0.1549, 0.8498], ["Hf", 0.2222, 0.2418, 0.7695], ["O", 0.2428, 0.8731, 0.7255], ["O", 0.8161, 0.1566, 0.6683], ["O", 0.8264, 0.0178, 0.7168], ["O", 0.1823, 0.314, 0.8522], ["O", 0.1617, 0.3436, 0.6692], ["N", 0.4505, 0.4988, 0.733], ["O", 0.4743, 0.9772, 0.9626], ["Hf", 0.5637, 0.841, 0.824], ["O", 0.2171, 0.5968, 0.853], ["N", 0.006, 0.1065, 0.7881], ["O", 0.3814, 0.5845, 0.9106], ["O", 0.2666, 0.8917, 0.7867], ["O", 0.9456, 0.7959, 0.9008], ["Hf", 0.9956, 0.2073, 0.6978], ["O", 0.0434, 0.4058, 0.8927], ["Hf", 0.59, 0.6993, 0.7591], ["Hf", 0.8181, 0.8439, 0.9353], ["Si", 0.048, 0.0063, 0.8125], ["O", 0.3601, 0.3116, 0.9049], ["O", 0.7098, 0.5668, 0.852], ["N", 0.1745, 0.8561, 0.6669], ["Hf", 0.0657, 0.4487, 0.7543], ["O", 0.2281, 0.4186, 0.7873], ["O", 0.9298, 0.3544, 0.7123], ["O", 0.796, 0.1663, 0.8935], ["Hf", 0.4098, 0.0798, 0.8072], ["Hf", 0.6478, 0.2682, 0.7612], ["O", 0.6683, 0.7952, 0.903], ["O", 0.1473, 0.848, 0.8509], ["O", 0.3404, 0.1612, 0.9617], ["Hf", 0.3207, 0.5021, 0.8296], ["O", 0.9962, 0.6216, 0.7259], ["Hf", 0.8245, 0.121, 0.7945], ["Hf", 0.9639, 0.2914, 0.9321], ["O", 0.3213, 0.6786, 0.666], ["N", 0.0291, 0.0141, 0.8523], ["Hf", 0.1884, 0.1589, 0.9334], ["O", 0.7496, 0.7194, 0.7365], ["Hf", 0.212, 0.7444, 0.8222], ["Si", 0.5016, 0.7368, 0.8947], ["Si", 0.614, 0.5053, 0.8212], ["O", 0.6651, 0.4102, 0.7257], ["Hf", 0.5999, 0.1189, 0.8752], ["Hf", 0.4035, 0.6027, 0.7007], ["Hf", 0.8851, 0.4387, 0.8146], ["O", 0.8311, 0.1607, 0.963], ["Hf", 0.1936, 0.0097, 0.6977], ["N", 0.8623, 0.3163, 0.7723], ["Hf", 0.6349, 0.9979, 0.7007], ["O", 0.482, 0.4961, 0.6698], ["O", 0.3719, 0.6909, 0.8035], ["N", 0.2085, 0.0281, 0.8995], ["O", 0.4937, 0.6869, 0.8575], ["O", 0.5266, 0.7919, 0.722], ["O", 0.7544, 0.0209, 0.8385], ["N", 0.4852, 0.4844, 0.9582], ["N", 0.7643, 0.4827, 0.9087], ["O", 0.9844, 0.4846, 0.9587], ["O", 0.0182, 0.1517, 0.909], ["Hf", 0.1752, 0.7088, 0.6953], ["O", 0.6733, 0.8349, 0.6694], ["O", 0.932, 0.2858, 0.8283], ["O", 0.2279, 0.5782, 0.7222], ["O", 0.6621, 0.3284, 0.9644], ["O", 0.0054, 0.0075, 0.9607], ["O", 0.7134, 0.3239, 0.854], ["O", 0.1003, 0.282, 0.7378], ["O", 0.1383, 0.6848, 0.9054], ["O", 0.833, 0.6702, 0.6712], ["O", 0.3404, 0.6497, 0.9629], ["O", 0.7001, 0.4466, 0.7986], ["O", 0.5071, 0.9942, 0.6672], ["Hf", 0.0802, 0.7893, 0.761], ["Hf", 0.56, 0.3519, 0.9303], ["N", 0.9585, 0.5584, 0.8557], ["O", 0.6707, 0.3518, 0.6677], ["O", 0.2868, 0.1947, 0.7254], ["O", 0.6115, 0.1234, 0.7954], ["O", 0.6088, 0.1267, 0.7277], ["Hf", 0.3545, 0.9453, 0.9265], ["Hf", 0.2906, 0.204, 0.8649], ["Hf", 0.8473, 0.8459, 0.7002], ["O", 0.445, 0.2284, 0.7732], ["O", 0.0097, 0.5389, 0.6661], ["O", 0.1654, 0.8296, 0.9586], ["N", 0.0176, 0.0231, 0.673], ["N", 0.8374, 0.6919, 0.9598], ["Hf", 0.9532, 0.6362, 0.932], ["O", 0.9976, 0.8522, 0.7952], ["O", 0.2294, 0.1166, 0.809], ["O", 0.5931, 0.629, 0.8029], ["Si", 0.3514, 0.5169, 0.9458], ["Si", 0.0903, 0.5632, 0.8786], ["Si", 0.7853, 0.4857, 0.8708], ["N", 0.0622, 0.6043, 0.7883], ["N", 0.1779, 0.3528, 0.9549], ["O", 0.4645, 0.8719, 0.8974], ["O", 0.3513, 0.1837, 0.6691]]}, "structure_after_r2scan": {"lattice_angstrom": [[9.228, 5.328, 0.0], [-9.228, 5.328, 0.0], [0.0, 0.0, 43.461]], "sites_fractional": [["Si", 0.0007, 0.5053, 0.6289], ["Si", 0.1664, 0.8376, 0.6292], ["Si", 0.0035, 0.0047, 0.633], ["Si", 0.1671, 0.3371, 0.632], ["Si", 0.3316, 0.6708, 0.6291], ["Si", 0.336, 0.1686, 0.6304], ["Si", 0.4969, 0.4992, 0.6306], ["Si", 0.6688, 0.8342, 0.6308], ["Si", 0.4992, 0.9995, 0.6304], ["Si", 0.6646, 0.3359, 0.6301], ["Si", 0.8331, 0.6685, 0.6318], ["Si", 0.8281, 0.1653, 0.6304], ["C", 0.1665, 0.6697, 0.6148], ["C", 0.3351, 0.0029, 0.6155], ["C", 0.1686, 0.1707, 0.6173], ["C", 0.332, 0.5023, 0.6167], ["C", 0.5016, 0.834, 0.6161], ["C", 0.4993, 0.3355, 0.6159], ["C", 0.6653, 0.6657, 0.6171], ["C", 0.8349, 0.0017, 0.6167], ["C", 0.6646, 0.1687, 0.6162], ["C", 0.8323, 0.5022, 0.6162], ["C", 0.9975, 0.8358, 0.6165], ["C", 0.9989, 0.3344, 0.6172], ["Si", 0.1666, 0.6672, 0.572], ["Si", 0.3339, 0.0007, 0.5725], ["Si", 0.1666, 0.1671, 0.5733], ["Si", 0.3329, 0.5, 0.5728], ["Si", 0.5005, 0.8333, 0.5726], ["Si", 0.4998, 0.3335, 0.5725], ["Si", 0.6665, 0.6663, 0.573], ["Si", 0.834, 0.0, 0.5731], ["Si", 0.6661, 0.1669, 0.5727], ["Si", 0.833, 0.5006, 0.5726], ["Si", 0.999, 0.8339, 0.573], ["Si", 0.9998, 0.3331, 0.573], ["C", 0.1667, 0.5, 0.5583], ["C", 0.3333, 0.8333, 0.5583], ["C", 0.1667, 1.0, 0.5583], ["C", 0.3333, 0.3333, 0.5583], ["C", 0.5, 0.6667, 0.5583], ["C", 0.5, 0.1667, 0.5583], ["C", 0.6667, 0.5, 0.5583], ["C", 0.8333, 0.8333, 0.5583], ["C", 0.6667, 1.0, 0.5583], ["C", 0.8333, 0.3333, 0.5583], ["C", 0.0, 0.6667, 0.5583], ["C", 0.0, 0.1667, 0.5583], ["Si", 0.1667, 0.5, 0.5147], ["Si", 0.3333, 0.8333, 0.5147], ["Si", 0.1667, 1.0, 0.5147], ["Si", 0.3333, 0.3333, 0.5147], ["Si", 0.5, 0.6667, 0.5147], ["Si", 0.5, 0.1667, 0.5147], ["Si", 0.6667, 0.5, 0.5147], ["Si", 0.8333, 0.8333, 0.5147], ["Si", 0.6667, 1.0, 0.5147], ["Si", 0.8333, 0.3333, 0.5147], ["Si", 0.0, 0.6667, 0.5147], ["Si", 0.0, 0.1667, 0.5147], ["C", 0.1667, 0.6667, 0.5002], ["C", 0.3333, 0.0, 0.5002], ["C", 0.1667, 0.1667, 0.5002], ["C", 0.3333, 0.5, 0.5002], ["C", 0.5, 0.8333, 0.5002], ["C", 0.5, 0.3333, 0.5002], ["C", 0.6667, 0.6667, 0.5002], ["C", 0.8333, 0.0, 0.5002], ["C", 0.6667, 0.1667, 0.5002], ["C", 0.8333, 0.5, 0.5002], ["C", 0.0, 0.8333, 0.5002], ["C", 0.0, 0.3333, 0.5002], ["Si", 0.1667, 0.6667, 0.4567], ["Si", 0.3333, 0.0, 0.4567], ["Si", 0.1667, 0.1667, 0.4567], ["Si", 0.3333, 0.5, 0.4567], ["Si", 0.5, 0.8333, 0.4567], ["Si", 0.5, 0.3333, 0.4567], ["Si", 0.6667, 0.6667, 0.4567], ["Si", 0.8333, 0.0, 0.4567], ["Si", 0.6667, 0.1667, 0.4567], ["Si", 0.8333, 0.5, 0.4567], ["Si", 0.0, 0.8333, 0.4567], ["Si", 0.0, 0.3333, 0.4567], ["C", 1.0, 0.5, 0.4424], ["C", 0.1667, 0.8333, 0.4424], ["C", 0.0, 0.0, 0.4424], ["C", 0.1667, 0.3333, 0.4424], ["C", 0.3333, 0.6667, 0.4424], ["C", 0.3333, 0.1667, 0.4424], ["C", 0.5, 0.5, 0.4424], ["C", 0.6667, 0.8333, 0.4424], ["C", 0.5, 1.0, 0.4424], ["C", 0.6667, 0.3333, 0.4424], ["C", 0.8333, 0.6667, 0.4424], ["C", 0.8333, 0.1667, 0.4424], ["Si", 1.0, 0.5, 0.3988], ["Si", 0.1667, 0.8333, 0.3988], ["Si", 0.0, 0.0, 0.3988], ["Si", 0.1667, 0.3333, 0.3988], ["Si", 0.3333, 0.6667, 0.3988], ["Si", 0.3333, 0.1667, 0.3988], ["Si", 0.5, 0.5, 0.3988], ["Si", 0.6667, 0.8333, 0.3988], ["Si", 0.5, 1.0, 0.3988], ["Si", 0.6667, 0.3333, 0.3988], ["Si", 0.8333, 0.6667, 0.3988], ["Si", 0.8333, 0.1667, 0.3988], ["C", 0.1667, 0.6667, 0.3843], ["C", 0.3333, 0.0, 0.3843], ["C", 0.1667, 0.1667, 0.3843], ["C", 0.3333, 0.5, 0.3843], ["C", 0.5, 0.8333, 0.3843], ["C", 0.5, 0.3333, 0.3843], ["C", 0.6667, 0.6667, 0.3843], ["C", 0.8333, 0.0, 0.3843], ["C", 0.6667, 0.1667, 0.3843], ["C", 0.8333, 0.5, 0.3843], ["C", 0.0, 0.8333, 0.3843], ["C", 0.0, 0.3333, 0.3843], ["H", 0.1667, 0.6667, 0.3597], ["H", 0.3333, 0.0, 0.3597], ["H", 0.1667, 0.1667, 0.3597], ["H", 0.3333, 0.5, 0.3597], ["H", 0.5, 0.8333, 0.3597], ["H", 0.5, 0.3333, 0.3597], ["H", 0.6667, 0.6667, 0.3597], ["H", 0.8333, 0.0, 0.3597], ["H", 0.6667, 0.1667, 0.3597], ["H", 0.8333, 0.5, 0.3597], ["H", 0.0, 0.8333, 0.3597], ["H", 0.0, 0.3333, 0.3597], ["Si", 0.9964, 0.4953, 0.999], ["Si", 0.1672, 0.8311, 0.9977], ["Si", 0.0001, 0.9974, 0.0003], ["Si", 0.1693, 0.3343, 0.999], ["Si", 0.3353, 0.6628, 0.0009], ["Si", 0.3366, 0.1639, 0.0006], ["Si", 0.5003, 0.4946, 0.9985], ["Si", 0.6665, 0.8319, 0.0014], ["Si", 0.4969, 0.9942, 0.0005], ["Si", 0.6657, 0.3303, 0.0012], ["Si", 0.8313, 0.6686, 0.9992], ["Si", 0.8306, 0.1614, 0.0005], ["C", 0.1656, 0.6634, 0.0127], ["C", 0.3314, 0.9962, 0.0145], ["C", 0.1679, 0.1663, 0.0132], ["C", 0.3341, 0.4964, 0.0148], ["C", 0.4994, 0.8304, 0.0151], ["C", 0.5, 0.3306, 0.015], ["C", 0.6643, 0.6632, 0.0144], ["C", 0.8348, 0.9986, 0.0151], ["C", 0.6653, 0.1626, 0.0144], ["C", 0.8337, 0.5002, 0.0138], ["C", 0.0017, 0.8322, 0.0139], ["C", 1.0, 0.331, 0.0135], ["Si", 0.1661, 0.6662, 0.0572], ["Si", 0.3325, 0.999, 0.0578], ["Si", 0.1669, 0.1669, 0.0575], ["Si", 0.3335, 0.499, 0.0579], ["Si", 0.4998, 0.8326, 0.0581], ["Si", 0.4998, 0.3331, 0.058], ["Si", 0.6659, 0.6655, 0.0577], ["Si", 0.8338, 0.9998, 0.0582], ["Si", 0.6661, 0.1656, 0.0579], ["Si", 0.8337, 0.5006, 0.0575], ["Si", 0.0005, 0.8331, 0.0575], ["Si", 0.0005, 0.3333, 0.0576], ["C", 0.1667, 0.5, 0.0723], ["C", 0.3333, 0.8333, 0.0723], ["C", 0.1667, 1.0, 0.0723], ["C", 0.3333, 0.3333, 0.0723], ["C", 0.5, 0.6667, 0.0723], ["C", 0.5, 0.1667, 0.0723], ["C", 0.6667, 0.5, 0.0723], ["C", 0.8333, 0.8333, 0.0723], ["C", 0.6667, 1.0, 0.0723], ["C", 0.8333, 0.3333, 0.0723], ["C", 0.0, 0.6667, 0.0723], ["C", 0.0, 0.1667, 0.0723], ["Si", 0.1667, 0.5, 0.1159], ["Si", 0.3333, 0.8333, 0.1159], ["Si", 0.1667, 1.0, 0.1159], ["Si", 0.3333, 0.3333, 0.1159], ["Si", 0.5, 0.6667, 0.1159], ["Si", 0.5, 0.1667, 0.1159], ["Si", 0.6667, 0.5, 0.1159], ["Si", 0.8333, 0.8333, 0.1159], ["Si", 0.6667, 1.0, 0.1159], ["Si", 0.8333, 0.3333, 0.1159], ["Si", 0.0, 0.6667, 0.1159], ["Si", 0.0, 0.1667, 0.1159], ["C", 0.1667, 0.6667, 0.1304], ["C", 0.3333, 0.0, 0.1304], ["C", 0.1667, 0.1667, 0.1304], ["C", 0.3333, 0.5, 0.1304], ["C", 0.5, 0.8333, 0.1304], ["C", 0.5, 0.3333, 0.1304], ["C", 0.6667, 0.6667, 0.1304], ["C", 0.8333, 0.0, 0.1304], ["C", 0.6667, 0.1667, 0.1304], ["C", 0.8333, 0.5, 0.1304], ["C", 0.0, 0.8333, 0.1304], ["C", 0.0, 0.3333, 0.1304], ["Si", 0.1667, 0.6667, 0.1738], ["Si", 0.3333, 0.0, 0.1738], ["Si", 0.1667, 0.1667, 0.1738], ["Si", 0.3333, 0.5, 0.1738], ["Si", 0.5, 0.8333, 0.1738], ["Si", 0.5, 0.3333, 0.1738], ["Si", 0.6667, 0.6667, 0.1738], ["Si", 0.8333, 0.0, 0.1738], ["Si", 0.6667, 0.1667, 0.1738], ["Si", 0.8333, 0.5, 0.1738], ["Si", 0.0, 0.8333, 0.1738], ["Si", 0.0, 0.3333, 0.1738], ["C", 1.0, 0.5, 0.1882], ["C", 0.1667, 0.8333, 0.1882], ["C", 0.0, 0.0, 0.1882], ["C", 0.1667, 0.3333, 0.1882], ["C", 0.3333, 0.6667, 0.1882], ["C", 0.3333, 0.1667, 0.1882], ["C", 0.5, 0.5, 0.1882], ["C", 0.6667, 0.8333, 0.1882], ["C", 0.5, 1.0, 0.1882], ["C", 0.6667, 0.3333, 0.1882], ["C", 0.8333, 0.6667, 0.1882], ["C", 0.8333, 0.1667, 0.1882], ["Si", 1.0, 0.5, 0.2317], ["Si", 0.1667, 0.8333, 0.2317], ["Si", 0.0, 0.0, 0.2317], ["Si", 0.1667, 0.3333, 0.2317], ["Si", 0.3333, 0.6667, 0.2317], ["Si", 0.3333, 0.1667, 0.2317], ["Si", 0.5, 0.5, 0.2317], ["Si", 0.6667, 0.8333, 0.2317], ["Si", 0.5, 1.0, 0.2317], ["Si", 0.6667, 0.3333, 0.2317], ["Si", 0.8333, 0.6667, 0.2317], ["Si", 0.8333, 0.1667, 0.2317], ["C", 0.1667, 0.6667, 0.2462], ["C", 0.3333, 0.0, 0.2462], ["C", 0.1667, 0.1667, 0.2462], ["C", 0.3333, 0.5, 0.2462], ["C", 0.5, 0.8333, 0.2462], ["C", 0.5, 0.3333, 0.2462], ["C", 0.6667, 0.6667, 0.2462], ["C", 0.8333, 0.0, 0.2462], ["C", 0.6667, 0.1667, 0.2462], ["C", 0.8333, 0.5, 0.2462], ["C", 0.0, 0.8333, 0.2462], ["C", 0.0, 0.3333, 0.2462], ["H", 0.1667, 0.6667, 0.2709], ["H", 0.3333, 0.0, 0.2709], ["H", 0.1667, 0.1667, 0.2709], ["H", 0.3333, 0.5, 0.2709], ["H", 0.5, 0.8333, 0.2709], ["H", 0.5, 0.3333, 0.2709], ["H", 0.6667, 0.6667, 0.2709], ["H", 0.8333, 0.0, 0.2709], ["H", 0.6667, 0.1667, 0.2709], ["H", 0.8333, 0.5, 0.2709], ["H", 0.0, 0.8333, 0.2709], ["H", 0.0, 0.3333, 0.2709], ["O", 0.6393, 0.8664, 0.7786], ["N", 0.5016, 0.1347, 0.911], ["Hf", 0.8359, 0.4437, 0.6987], ["Hf", 0.4772, 0.3363, 0.7027], ["O", 0.4576, 0.9193, 0.8391], ["Hf", 0.9311, 0.1387, 0.864], ["O", 0.6809, 0.8439, 0.9644], ["Si", 0.066, 0.8856, 0.8766], ["O", 0.0184, 0.8954, 0.7283], ["O", 0.4308, 0.3766, 0.8326], ["O", 0.4215, 0.1336, 0.8493], ["Hf", 0.2221, 0.2151, 0.7689], ["O", 0.2309, 0.8546, 0.7269], ["O", 0.8165, 0.1563, 0.6682], ["O", 0.8145, 0.0014, 0.717], ["O", 0.1686, 0.2925, 0.8525], ["O", 0.1667, 0.346, 0.6708], ["N", 0.4371, 0.4679, 0.7317], ["O", 0.4785, 0.9747, 0.9636], ["Hf", 0.5509, 0.8127, 0.8227], ["O", 0.1964, 0.5613, 0.8545], ["N", 0.0019, 0.0813, 0.7869], ["O", 0.3666, 0.5625, 0.9109], ["O", 0.2457, 0.8535, 0.7891], ["O", 0.937, 0.7765, 0.9008], ["Hf", 0.9841, 0.1865, 0.6976], ["O", 0.996, 0.3589, 0.8909], ["Hf", 0.5726, 0.6688, 0.7555], ["Hf", 0.8135, 0.8384, 0.9351], ["Si", 0.0383, 0.9815, 0.8126], ["O", 0.3493, 0.2928, 0.9047], ["O", 0.6998, 0.5506, 0.8494], ["N", 0.1705, 0.8453, 0.6676], ["Hf", 0.0595, 0.4131, 0.7573], ["O", 0.2183, 0.3895, 0.7873], ["O", 0.9281, 0.3373, 0.7145], ["O", 0.7566, 0.0987, 0.887], ["Hf", 0.394, 0.0425, 0.8085], ["Hf", 0.6268, 0.2291, 0.7605], ["O", 0.6516, 0.7677, 0.9049], ["O", 0.1446, 0.8265, 0.853], ["O", 0.3382, 0.1587, 0.9622], ["Hf", 0.3072, 0.4782, 0.8302], ["O", 0.9766, 0.6155, 0.7231], ["Hf", 0.8121, 0.0807, 0.7917], ["Hf", 0.9826, 0.2956, 0.9353], ["O", 0.3188, 0.6702, 0.6673], ["N", 0.0253, 0.9936, 0.8528], ["Hf", 0.182, 0.1406, 0.9327], ["O", 0.7423, 0.7002, 0.7356], ["Hf", 0.1683, 0.6954, 0.8228], ["Si", 0.4875, 0.715, 0.8949], ["Si", 0.5973, 0.4816, 0.8195], ["O", 0.6585, 0.3796, 0.7264], ["Hf", 0.5785, 0.095, 0.8733], ["Hf", 0.356, 0.5447, 0.7001], ["Hf", 0.8522, 0.3914, 0.8131], ["O", 0.8351, 0.162, 0.9628], ["Hf", 0.1889, 0.9979, 0.6983], ["N", 0.8478, 0.2814, 0.7715], ["Hf", 0.6146, 0.9582, 0.7005], ["O", 0.4778, 0.4846, 0.6691], ["O", 0.3433, 0.6661, 0.8066], ["N", 0.1975, 0.0085, 0.9006], ["O", 0.4811, 0.6659, 0.8581], ["O", 0.5011, 0.7493, 0.7187], ["O", 0.7577, 0.9711, 0.8332], ["N", 0.4829, 0.4775, 0.9589], ["N", 0.7518, 0.4662, 0.9067], ["O", 0.9809, 0.4787, 0.9601], ["O", 0.0076, 0.1369, 0.9107], ["Hf", 0.1666, 0.6957, 0.6958], ["O", 0.6793, 0.8352, 0.6687], ["O", 0.9059, 0.2449, 0.8277], ["O", 0.2028, 0.5551, 0.7245], ["O", 0.6604, 0.3307, 0.9641], ["O", 0.0028, 0.001, 0.9617], ["O", 0.7014, 0.3047, 0.8537], ["O", 0.1012, 0.2538, 0.7364], ["O", 0.1054, 0.634, 0.9061], ["O", 0.8296, 0.669, 0.6701], ["O", 0.3418, 0.6449, 0.9634], ["O", 0.6782, 0.4174, 0.7975], ["O", 0.5041, 0.9885, 0.6676], ["Hf", 0.0643, 0.7645, 0.7607], ["Hf", 0.5487, 0.3356, 0.9294], ["N", 0.9468, 0.5354, 0.8524], ["O", 0.6611, 0.3478, 0.6681], ["O", 0.3024, 0.1767, 0.7254], ["O", 0.6039, 0.1037, 0.7973], ["O", 0.5886, 0.0824, 0.7293], ["Hf", 0.3545, 0.9343, 0.9282], ["Hf", 0.276, 0.1831, 0.8641], ["Hf", 0.8421, 0.8299, 0.6998], ["O", 0.4291, 0.193, 0.775], ["O", 0.0033, 0.5239, 0.6668], ["O", 0.1706, 0.829, 0.9595], ["N", 0.0146, 0.0159, 0.6735], ["N", 0.8343, 0.6876, 0.9599], ["Hf", 0.9319, 0.6135, 0.931], ["O", 0.9852, 0.8234, 0.7966], ["O", 0.219, 0.0896, 0.8094], ["O", 0.5675, 0.6004, 0.8013], ["Si", 0.3505, 0.5095, 0.9467], ["Si", 0.062, 0.5225, 0.8778], ["Si", 0.7739, 0.4702, 0.8685], ["N", 0.0342, 0.5665, 0.7871], ["N", 0.1795, 0.3491, 0.9568], ["O", 0.4434, 0.8429, 0.9], ["O", 0.346, 0.1719, 0.6685]]}, "definitions": "The barrier for holes is the channel's valence edge less the insulator's, and that for electrons is the insulator's conduction edge less the channel's. By our own rule, the glass's valence edge passes over one filled level for every 20 anions, which in oxides usually puts it 0.2 to 0.7 eV under the highest, and with nitrogen can put it further. Its conduction edge passes over up to as many empty levels that are spread over fewer than ten atoms.", "run_times": ["r²SCAN and HSE06 on the channel's crystal (8 atoms): 8 s on 16 vCPUs (Intel Xeon).", "melt, quench and vibrations of the glass with PET-MAD, 6 runs (99 atoms): 924 to 2,653 s each on 4 vCPUs (AMD EPYC, Intel Xeon).", "r²SCAN relaxation of the glass in the DFT code, 6 runs (99 atoms): 152 to 981 s each on 16 vCPUs (AMD EPYC, Intel Xeon).", "levels of the glass in the DFT code, once with HSE06 and twice with dielectric-dependent PBE0, 6 runs (99 atoms): 371 to 793 s each on 16 vCPUs (AMD EPYC, Intel Xeon).", "melt and quench of the insulator on the channel with PET-MAD, 10 runs (278 atoms): 1,328 to 3,536 s each on 16 vCPUs (AMD EPYC).", "r²SCAN relaxation of the stack in the DFT code, 10 runs (374 atoms): 224 to 483 s each on 16 vCPUs (AMD EPYC, Intel Xeon)."]}